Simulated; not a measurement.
{"formula": "Cu2MgSiSe3S", "space_group": "Cm", "property": "point defect", "of": {"defect": "Pm on Cu's site"}, "method": {"name": "r²SCAN supercell at one k-point, searched from several starting structures in PBEsol, corrected for its size, and set against HSE06's band edges, with the 4f electrons of Pm held in the core, as many as Pm³⁺ has", "program": "VASP 6.6.1, with our DFT code for the band edges and the permittivity, and pydefect 0.10.1 for the correction", "known_error": "This sort of defect wasn't checked systematically, but donors' levels deeper than 0.1 eV were 0.4 eV from measured ones on average, and anion vacancies' 0.6 eV; any level at which the 4f shell of Pm gains or loses an electron is missing, and so is any charge that needs one; formation energies were 0.5 eV off for Schottky and Frenkel pairs, nearly all in halides, and a like calculation of neutral oxygen vacancies was 0.8 eV off."}, "notes": ["Charges from +2 to −2 were calculated, in a supercell of 48 atoms whose images lie 10.3 Å apart. There, at one mean-value k-point, away from Γ, VASP relaxed 21 defect structures with PBEsol, and then, with r²SCAN, the best at each charge that the defect held. A relaxation stops, often at its first step in the second functional, once it is predicted to gain under 4 meV more in the first or 8 meV in the second, and that gain is counted. One that runs out of steps may have up to 50 meV left. The size correction (after Kumagai and Oba) uses a static permittivity of 8.8 to 9.1 by axis.", "Only the nearest neighbours are listed, so longer bonds may be left out.", "The remaining notes are on the crystal's structure and ground state.", "r²SCAN puts Cu's and Ag's filled d levels too high, so such a compound's gap is typically 0.6 to 1.1 eV too narrow, and can close."], "caution": "Some of these results are doubtful; see the notes after them.", "structure": {"cell": {"a": 7.922, "b": 7.937, "c": 6.629, "beta": 126.18}, "sites": [["Cu", "4b", 0, 0.2359, 0], ["Mg", "2a", 0.4812, 0, 0.4739], ["Si", "2a", 0.9988, 0, 0.4828], ["Se", "2a", 0.6395, 0, 0.2252], ["Se", "4b", 0.1235, 0.2298, 0.7423], ["S", "2a", 0.0955, 0, 0.2384]], "relaxed_in": "r²SCAN", "starting_structure": "a calculated one from the Open Quantum Materials Database"}, "values": {"stable_charges": null, "transition_levels": null, "formation_energy_with_fermi_level_at_valence_band_top_eV": null, "formation_energy_with_fermi_level_in_mid_gap_eV": null}, "ground_state": {"method": "r²SCAN", "program": "our DFT code", "energy_above_hull_meV_per_atom": 20, "magnetic_order": "none"}, "notes_on_the_results": {"notes": ["The band edges are HSE06's, by our DFT code, 2.2 eV apart. Aligned by the mean electrostatic potential, HSE06's valence-band top lies 0.67 eV below r²SCAN's, and its conduction-band bottom 0.09 eV above r²SCAN's, whose gap is 1.46 eV with the supercell's settings. Unless it is said below, a deep level stays put while those edges move, so its depth changes by that edge's shift.", "The defect's levels aren't settled, since at a charge of −2 the whole cell rearranged. Started from the same rearrangement, the perfect supercell gains nothing that matters in PBEsol, so the rearrangement is the defect's own, and reaches too far for this cell.", "The study goes on without counting those runs of the defect, so none of the numbers below is settled. That leaves no calculated state at a charge of −2, though one there may be stable. It may lie far lower, so any formation energy below may be far too high, and any charge beyond those that were calculated is a guess. As the Fermi level rises through the gap, the defect's charge goes from +2 to 0, then −1. (+2/0) lies 1.57 eV above the valence-band top and 0.65 eV below the conduction-band bottom. It takes more than one electron at once, but there the charge +1 lies 0.05 eV higher with its electron self-trapped (and its self-interaction taken out), so near that a negative U isn't shown. (0/−1) lies 2.11 eV above the valence-band top and 0.11 eV below the conduction-band bottom.", "At a charge of +2, it has 1 S at 2.64 Å, 3 Se at 2.75 to 3.00 Å and 1 Cu at 3.10 Å, where Cu had 1 S at 2.27 Å and 3 Se at 2.42 Å, and lies 0.8 Å off the site. At a charge of 0, it has 3 Se at 2.64 to 2.81 Å, 1 S at 2.66 Å and 1 Cu at 3.20 Å, where Cu had 1 S at 2.27 Å and 3 Se at 2.42 Å, and lies 1.1 Å off the site, and one Se atom has moved 1.1 Å towards the defect's site. At a charge of −1, with one unpaired electron and 50% of the atoms' spin on one Si and one Pm, it has 1 S at 2.59 Å, 4 Se at 2.79 to 3.24 Å and 1 Cu at 3.06 Å, where Cu had 1 S at 2.27 Å and 3 Se at 2.42 Å, and lies 1.4 Å off the site, and one Se atom has moved 1.6 Å off its site.", "Formation energy, not settled: 3.64 eV with the Fermi level in mid-gap (1.42 eV at the valence-band top and 4.45 eV at the conduction-band bottom), under the conditions of growth that favour the defect most, with chemical potentials, counted from the elements at 0 K, of −4.77 eV for Pm and 0.00 eV for Cu, in equilibrium with elemental Cu, solid Cu₃SiSe₄ from OQMD, solid Cu₄Si from our own calculations and solid Pm₃CuSiSe₇ (structure by analogy). These energies put the crystal 20 meV per atom above its competing phases of other formulas, which is within the functional's error, so it is taken as level with them, which narrows the chemical potentials' range or fixes them.", "At a charge of +1 the defect can capture a hole from the valence-band top, which frees 1.62 eV. Its luminescence isn't settled, since its levels aren't, so these numbers are only for information. The atoms then move, by 8.5 amu^½ Å in mass-weighted distance, and give 0.25 eV to phonons, so the emission peaks at 1.37 eV. Of that relaxation, 0.11 eV is the correction for the cell's size, mostly for the ions' polarisation beyond it. The motion and its forces are only those within the cell. By the forces that set off that motion, the phonons' mean energy is 37 meV, and so the Huang–Rhys factor is 6.7. That makes the band 0.23 eV wide at half its height in the cold, and 0.29 eV at 300 K. The two states' parabolas cross 1.9 eV up, which is the classical barrier to capture without light. Any error in HSE06's gap passes into these energies. This capture is at the level (+2/+1), 1.62 eV above the valence-band top and 0.60 eV below the conduction-band bottom. That isn't among the levels above, since the state at a charge of +1 misses being stable by 0.05 eV where it comes nearest. In that state the electron traps itself. 65% of its orbital is on one Pm. The Pm's bond to S, of 2.64 Å, lengthens by 0.10 Å, and its 5 bonds to Se, of 2.75 to 3.78 Å, change by between −0.09 and +0.66 Å. The Pm moves 0.52 Å relative to those neighbours.", "At a charge of −2 at least one starting structure didn't settle, or rearranged the whole cell, and is left out. The 4f electrons of Pm are held in the core, so any band edge, level or trapping that they would bring is left out.", "These further numbers aren't settled. A state at a charge of −2 isn't counted, since the whole cell rearranged. If it is counted, then by r²SCAN's own states, at +2, +1, 0, −1 and −2, without the trapped one, (0/−2) lies 0.28 eV below the conduction-band bottom."]}, "run_times": {"this_property": ["Our DFT code, r²SCAN single point (8 atoms, 60 k-points): 13 s on 4 vCPUs (AMD EPYC).", "Our DFT code, HSE06 single point with band energies (8 atoms, 100 k-points, bands at 3 k-points): 94 s on 16 vCPUs (AMD EPYC).", "Our DFT code, r²SCAN single point with band energies (8 atoms, 5×5×5 k-mesh, bands at 4 k-points): 16 s on 4 vCPUs (AMD EPYC).", "Our DFT code, r²SCAN DFPT Γ-point phonons, permittivity and Born charges with their ground state (8 atoms, 128 k-points, further k-points of its own for the field's response): 67 s on 16 vCPUs (AMD EPYC).", "pydefect, finite-size charge corrections, 22 runs: 2 to 3 s each on 4 vCPUs, summing to 47 s.", "Its runs, timed or not, include those on the perfect crystal, and any on an element, but not those behind its hull of competing phases."]}}